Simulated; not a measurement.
{"formula": "GaSnIrS2", "space_group": "Cm", "property": "band gap", "method": {"name": "HSE06, without phonons or spin–orbit coupling, but for the values that name the coupling", "program": "dft", "known_error": "In our tests on nine compounds of Pd, Pt or Ir without moments, none an oxide, fluoride or chloride, HSE06 missed the measured gap by 0.3 eV on average, either way."}, "notes": ["In our tests on eight semiconductors of Ru or Ir, HSE06's gaps were 0.3 eV wider than measured on average, and r²SCAN's were the nearer in six.", "The change that spin–orbit coupling makes to the gap is from HSE06 made self-consistent with it.", "Coordinates of k are in the reciprocal axes of the conventional cell."], "values": {"band_gap_eV": 1.39, "gap_type": "direct", "valence_top_at": "zone-boundary point k = (0, 0, 0.5)", "conduction_bottom_at": "zone-boundary point k = (0, 0, 0.5)", "least_direct_gap_eV": 1.39, "band_gap_with_spin_orbit_eV": 1.36, "gap_type_with_spin_orbit": "indirect", "least_direct_gap_with_spin_orbit_eV": 1.4}, "structure": {"cell": {"a": 10.535, "b": 3.922, "c": 5.101, "beta": 108.94}, "sites": [["Ga", "2a", 0, 0, 0], ["Sn", "2a", 0.3421, 0, 0.4406], ["Ir", "2a", 0.7737, 0, 0.6862], ["S", "2a", 0.2074, 0, 0.926], ["S", "2a", 0.5556, 0, 0.3176]], "relaxed_in": "r²SCAN", "starting_structure": "a calculated one from the Alexandria database"}, "ground_state": {"method": "r²SCAN", "program": "dft", "energy_above_hull_meV_per_atom": 76, "band_gap_eV": 0.96, "band_gap_with_spin_orbit_eV": 0.93, "magnetic_order": "none"}, "run_times": {"this_property": ["HSE06 single point with band energies, 2 runs (5 atoms): 16 s (50 k-points, bands at 2 k-points) and 29 s (243 k-points, bands at 8 k-points) on 16 vCPUs.", "HSE06 single point (5 atoms, 243 k-points): 63 s on 16 vCPUs (AMD EPYC).", "HSE06+SOC single point with band energies (5 atoms, 50 k-points, bands at 2 k-points): 73 s on 16 vCPUs (Intel Xeon).", "Together these used 48 vCPU-minutes."]}}